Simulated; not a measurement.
{"material": "perovskite SrTiO₃ with 6 Zr for Ti in 8 formula units, with its cations in a quasi-random order, stress-free", "wanted": "its permittivity, soft modes and gap, as a capacitor's dielectric", "series": ["perovskite SrTiO₃ with n times 1 Zr for Ti, with its cations in a quasi-random order, stress-free: the share changes", "perovskite SrTiO₃ with 6 M for Ti in 8 formula units, with its cations in a quasi-random order, stress-free: M changes", "perovskite ATiO₃ with 6 Zr for Ti in 8 formula units, with its cations in a quasi-random order, stress-free: A changes"], "method": "Plane-wave PAW DFT in VASP 6.6.1 (a patched build, r10), at 0 K and without spin, in a neutral periodic cell, Sr₈Ti₂Zr₆O₂₄. It has a cutoff of 600 eV, mostly the GW potentials, a correction for Pulay stress, and 8 k-points, moved a quarter of a step off Γ. Its cations' order is the one in that cell whose pair correlations are nearest to a random alloy's. The learned potential PET-MAD searched for distortions from 34 shaken starts, and PBEsol relaxed its lowest 2 minima and went on from the lowest. As the cell repeats, its remaining Ti atoms form endless rows of sites under 4 Å apart. Each functional relaxed the atoms and the lattice itself, and went on downhill wherever a vibration at Γ was unstable, alone or with a strain, whose stiffness was taken from the learned potential. So only distortions with this cell's period were tried. Force constants are by central differences: along all 117 directions in PBEsol, and along the soft and polar ones (23 in r²SCAN+rVV10 and 23 in the LDA) in the others, with PBEsol's between the rest. Optical permittivities and Born charges are by perturbation theory, which VASP doesn't have for meta-GGAs. So each permittivity that is labelled r²SCAN+rVV10 has that functional's structure and forces, but PBEsol's optical part and Born charges on that structure. For fields of 1 MV/cm, the atoms are relaxed at fixed strain under the field's forces on their zero-field Born charges, with the symmetry that the field leaves. Gaps are on a finer mesh through Γ. A hybrid's is for the r²SCAN+rVV10 structure, as PBEsol's gap there plus the hybrid's change from it on a coarse mesh. The dielectric-dependent hybrid is PBE0 with its share of exact exchange set to 1 over PBEsol's mean optical permittivity there.", "definitions": "Permittivities are relative and at fixed strain, for one domain with classical ions at 0 K, and have no part from moving walls, hopping defects or carriers. a, b and c are the conventional axes of the ideal perovskite structure, as this cell deforms them. Where it shears them, values along a, b and c are along the three perpendicular directions that lie nearest to them. A mean is a third of the trace. A numerical range is for every force constant being 0.1 eV/Å² stiffer or softer, and a permittivity is given as over a value where a direction that carries a dipole is too flat to resolve. The permittivity between two fields is the change in electric displacement over the change in field, each applied to the relaxed cell. An axis's soft mode is the lowest transverse vibration that gives at least a tenth of the ions' permittivity along it, or else the one that gives most. Where several give about a tenth, a slight change in the forces can change which that is. A negative frequency is an imaginary one. A polar distortion is one that allows a polarisation which the ions on their ideal sites wouldn't, and may be only a dopant's off-centring. Shifts are from the nearest ideal sites, less the anions' mean shift. Their polarisation has no part from the electrons, and includes that of the atoms that move around a dopant or vacancy, which isn't ferroelectricity. Space groups hold within 0.012 Å, and coordinations are Hoppe's effective ones. A cell's framework is the bonds of the cations on Ti's sites, up to 1.3 times each one's mean length. The cell counts as its phase while it keeps most of the ideal framework's bonds, gains few others, and keeps roughly its shape, so it may be tilted, distorted, or rebuilt around a dopant.", "known_errors": ["Against measurements, where the first method is judged by marks that were set beforehand. In these checks alone, a cell with any polar distortion counts as having a 1/ε of 0, since none of the measured crystals is ferroelectric.", "1/ε of zirconates, hafnates, scandates and like perovskites at room temperature, in r²SCAN+rVV10, PBEsol and the LDA: 22 values are off by a mean 10%, 13% and 11%, or with signs −2.5%, −8% and −2.3% (mark 20%). That passes.", "1/ε between undoped oxides or their axes, in r²SCAN+rVV10, PBEsol and the LDA: 20 changes are off by 23%, 24% and 26% of their mean size (mark 50%); the sign is right in 20, 20 and 20 of 20 (mark 80%). That passes. Scored again afterwards, with each polar cell's own permittivity: 20 changes are off by 24%, 26% and 26% of their mean size; the sign is right in 20, 19 and 20 of 20.", "1/ε with doping or alloying, in rutile, perovskites and MgO, where Al in rutile has only a sign, in r²SCAN+rVV10, PBEsol and the LDA: 7 changes are off by 132%, 122% and 136% of their mean size (mark 50%); the sign is right in 8, 5 and 7 of 10 (mark 80%). That misses. Scored again afterwards, with each polar cell's own permittivity: 7 changes are off by 62%, 72% and 63% of their mean size; the sign is right in 8, 6 and 7 of 10.", "The permittivity in a field has no check against measurements for such oxides.", "Undoped oxides' soft modes at room temperature, in r²SCAN+rVV10, PBEsol and the LDA: 11 values are off by a mean 17%, 27% and 15%, or with signs −14%, −27% and −9% (mark 15%). That misses.", "Undoped oxides' lattice constants at room temperature, in r²SCAN+rVV10, PBEsol and the LDA: 12 values are off by a mean 0.2%, 0.3% and 1.2%, or with signs −0.2%, −0.3% and −1.2% (mark 0.5%). That passes.", "Undoped oxides' optical permittivity, which for the first method is PBEsol's on its structure, in r²SCAN+rVV10, PBEsol and the LDA: 7 values are off by a mean 15%, 16% and 15%, or with signs 15%, 16% and 15% (mark 10%). That misses.", "Undoped oxides' gaps, mostly optical ones, in HSE06, the dielectric-dependent hybrid, r²SCAN+rVV10, PBEsol and the LDA: 18 values are off by a mean 8%, 6%, 29%, 42% and 40%, or with signs −2.6%, 3.0%, −29%, −42% and −40% (mark 10%); 11 changes are off by 38%, 20%, 38%, 48% and 43% of their mean size (mark 50%); the sign is right in 10, 11, 10, 9 and 10 of 11 (mark 80%). That passes.", "Undoped SrTiO₃ is slightly ferroelectric here in r²SCAN+rVV10 and PBEsol, but not in the LDA, so a change that undoes this can raise its permittivity. The real crystal isn't polar even when cold, because of its ions' quantum motion, which is left out here.", "A ferroelectric cell's permittivity is that of one frozen domain. So a dopant or strain that makes it more polar can lower it here, and yet raise it at room temperature, by bringing the Curie point nearer. No such permittivity has a check against measurements.", "A finer k-mesh moved a soft mode's force constant by up to 0.1 eV/Å² in rutile, anatase and SrTiO₃, which is about 3% of a permittivity of 100, and 30% of one of 1,000. Equivalent axes can differ by as much. Four cases were repeated whole on finer meshes, which moved their gaps by under 1%.", "In the first 63 repeats in Quantum ESPRESSO, with other potentials, PBEsol's 1/ε differed by a median 3%. Soft crystals differed more: KTaO₃'s permittivity was about 330 here and 2,500 there, and BaO's 109 and 75.", "A doped cell is one arrangement, and not an average over them. So the arrangement, and the cell's shape, can decide the sign of a change, and of a trend with the share.", "The learned potential slightly favours polar forms. Of the first 135 cells that were searched again from another seed, two ended lower, by 1 and 4 meV per formula unit. "], "doubts": ["Some of these results are doubtful; see the notes after them."], "static_permittivity_along_a_b_c": {"r²SCAN+rVV10": [48.6, 53.5, 35.3], "PBEsol": [54.0, 62.1, 38.4], "LDA": [44.8, 51.6, 35.4]}, "mean_static_permittivity": {"r²SCAN+rVV10": 45.8, "PBEsol": 51.5, "LDA": 43.9}, "principal_static_permittivities": {"r²SCAN+rVV10": [35.3, 43.7, 58.5], "PBEsol": [38.4, 49.6, 66.6], "LDA": [35.4, 41.3, 55.2]}, "optical_permittivity_along_a_b_c": {"PBEsol on the r²SCAN+rVV10 structure": [4.97, 4.95, 4.81], "PBEsol": [4.97, 4.95, 4.8], "LDA": [4.98, 4.96, 4.84]}, "along b (the most polarisable axis in PBEsol)": {"static_permittivity's_numerical_range": {"r²SCAN+rVV10": [51.4, 55.9], "PBEsol": [59.1, 65.6], "LDA": [49.4, 54.1]}, "permittivity_between_fields_of_±1_MV_per_cm": {"r²SCAN+rVV10": 52.7, "PBEsol": 60.7, "LDA": 50.7}, "polarisation_gained_in_each_field_uC_per_cm2": {"r²SCAN+rVV10": [4.58, 4.58], "PBEsol": [5.29, 5.29], "LDA": [4.4, 4.4]}, "energy_stored_in_each_field_J_per_cm3": {"r²SCAN+rVV10": [2.26, 2.26], "PBEsol": [2.6, 2.6], "LDA": [2.19, 2.19]}}, "soft_mode_along_a_b_c_per_cm": {"r²SCAN+rVV10": [187, 103, 259], "PBEsol": [118, 101, 81], "LDA": [187, 201, 84]}, "its_share_of_the_ions'_permittivity": {"r²SCAN+rVV10": [0.29, 0.25, 0.11], "PBEsol": [0.12, 0.15, 0.11], "LDA": [0.16, 0.1, 0.12]}, "the_cell's_lowest_and_highest_optical_vibration_per_cm": {"PBEsol": [67, 791]}, "gap_eV": {"r²SCAN+rVV10": 3.43, "PBEsol": 3.03, "LDA": 3.0, "HSE06": 4.58, "dielectric-dependent hybrid": 4.9}, "dielectric-dependent_hybrid's_share_of_exact_exchange": 0.204, "space_group": {"r²SCAN+rVV10": "P2_1, with a polar distortion", "PBEsol": "P2_1, with a polar distortion", "LDA": "P2_1, with a polar distortion"}, "a_b_c_A": {"r²SCAN+rVV10": [4.053, 4.049, 4.062], "PBEsol": [4.042, 4.038, 4.055], "LDA": [4.009, 4.003, 4.015]}, "angles_deg": {"r²SCAN+rVV10": [90.0, 90.0, 90.0], "PBEsol": [90.0, 90.0, 90.2], "LDA": [90.0, 90.0, 90.2]}, "volume_per_formula_unit_A3": {"r²SCAN+rVV10": 66.65, "PBEsol": 66.19, "LDA": 64.43}, "mean_polar_shift_of_Ti_along_a_b_c_A": {"r²SCAN+rVV10": [0.0, 0.0, 0.138], "PBEsol": [0.0, 0.0, 0.142], "LDA": [0.0, 0.0, 0.128]}, "polarisation_of_the_ions'_shifts_by_formal_charges_uC_per_cm2": {"r²SCAN+rVV10": 6.2, "PBEsol": 6.4, "LDA": 5.8}, "mean_angle_at_the_anions_that_join_octahedra_deg": {"r²SCAN+rVV10": 159.1, "PBEsol": 158.1, "LDA": 157.3}, "what_explains_them_in_r²SCAN+rVV10": {"by_element": {"Sr": {"mean_bond_A": 2.698, "shortest_bond_A": 2.481, "coordination": 8.6, "largest_shift_A": 0.19, "mean_PBEsol_born_charge_along_a_b_c_e": [2.54, 2.53, 2.47]}, "Zr": {"mean_bond_A": 2.087, "shortest_bond_A": 2.068, "coordination": 6.0, "largest_shift_A": 0.03, "mean_PBEsol_born_charge_along_a_b_c_e": [6.11, 6.11, 5.97]}, "Ti": {"mean_bond_A": 1.952, "shortest_bond_A": 1.838, "coordination": 5.4, "largest_shift_A": 0.14, "mean_PBEsol_born_charge_along_a_b_c_e": [6.19, 6.13, 5.48]}, "O": {"largest_shift_A": 0.55, "mean_PBEsol_born_charge_along_a_b_c_e": [-2.89, -2.88, -2.77]}}, "framework's_bonds": {"ideal": 48, "lost": 0, "new": 0}, "valence_edge": {"over_the_mean_potential_at_the_oxygen_cores_eV": 121.66, "elements'_shares": {"O": 0.96}}, "conduction_edge": {"over_the_mean_potential_at_the_oxygen_cores_eV": 125.09, "elements'_shares": {"Ti": 0.72, "Zr": 0.16, "O": 0.08}}}, "changes": {"from": "perovskite SrTiO₃, stress-free", "1000 over the mean static permittivity": {"r²SCAN+rVV10": 20.3, "PBEsol": 16.3, "LDA": 21.3, "methods_agree_on_the_sign": "yes"}, "the permittivity between fields of ±1 MV/cm along the most polarisable axis": {"r²SCAN+rVV10": -186.3, "PBEsol": -206.3, "LDA": -144.3, "methods_agree_on_the_sign": "yes"}, "the gap, in eV": {"r²SCAN+rVV10": 1.05, "PBEsol": 0.91, "LDA": 1.02, "HSE06": 1.09, "dielectric-dependent hybrid": 1.48, "methods_agree_on_the_sign": "yes"}}, "a_further_search": "A search three times as long as the first, from another seed, ended no more than 0.5 meV per formula unit lower in PBEsol.", "r²SCAN+rVV10_structure": {"cell_A": [[8.105, -0.003, 0.0], [-0.003, 8.097, 0.0], [0.0, 0.0, 8.124]], "fractional_positions": {"Sr": "0.9848 0.0051 0.0031; 0.9926 0.9808 0.5009; 0.9825 0.5151 0.0026; 0.0080 0.4993 0.5015; 0.4920 0.0007 0.0015; 0.5175 0.9849 0.5026; 0.5074 0.5192 0.0009; 0.5152 0.4949 0.5031", "Zr": "0.2502 0.2501 0.2513; 0.2498 0.2499 0.7513; 0.2506 0.7500 0.2496; 0.2494 0.7500 0.7496; 0.7498 0.2494 0.2501; 0.7502 0.2506 0.7501", "Ti": "0.7487 0.7476 0.2650; 0.7513 0.7524 0.7650", "O": "0.3061 0.2882 0.0009; 0.9992 0.2751 0.1998; 0.2283 0.9991 0.1983; 0.1939 0.2118 0.5009; 0.9988 0.2759 0.8016; 0.2276 0.9989 0.8025; 0.2373 0.6961 0.9991; 0.9910 0.7272 0.2646; 0.2724 0.5011 0.3025; 0.2627 0.8039 0.4991; 0.9907 0.7279 0.7269; 0.2717 0.5009 0.6983; 0.7045 0.2252 0.9995; 0.5012 0.2241 0.3016; 0.7740 0.9904 0.2667; 0.7955 0.2748 0.4995; 0.5008 0.2249 0.6998; 0.7731 0.9909 0.7263; 0.7692 0.7669 0.9901; 0.5093 0.7721 0.2269; 0.7269 0.5091 0.2263; 0.7308 0.7331 0.4901; 0.5090 0.7728 0.7646; 0.7260 0.5096 0.7667"}}, "notes_on_the_results": {"doubts": ["In r²SCAN+rVV10, PBEsol and the LDA the cell is polar, so its permittivity may be a frozen ferroelectric's, and far from that at room temperature."]}, "run_times": ["a search with the learned potential PET-MAD, 4 runs (20 to 40 atoms): 70 to 271 s each on 16 vCPUs (AMD EPYC, Intel Xeon).", "PBEsol relaxation in VASP, 5 runs (40 atoms): 252 to 4,269 s each on 32 vCPUs (AMD EPYC, Intel Xeon).", "PBEsol forces on displaced atoms in VASP, 7 runs (40 atoms): 1,160 to 2,199 s each on 32 vCPUs (AMD EPYC, Intel Xeon).", "r²SCAN+rVV10 relaxation in VASP (40 atoms): 1,621 s on 32 vCPUs (AMD EPYC).", "PBEsol permittivity and Born charges by perturbation theory in VASP, 2 runs (40 atoms): 1,380 to 1,930 s each on 32 vCPUs (AMD EPYC).", "r²SCAN+rVV10 forces on displaced atoms in VASP, 7 runs (40 atoms): 818 to 1,226 s each on 32 vCPUs (AMD EPYC, Intel Xeon).", "r²SCAN+rVV10 relaxation under constant forces in VASP (40 atoms): 1,599 s on 32 vCPUs (AMD EPYC).", "r²SCAN+rVV10 levels on a fine mesh in VASP (40 atoms): 768 s on 32 vCPUs (AMD EPYC).", "PBEsol relaxation under constant forces in VASP (40 atoms): 422 s on 32 vCPUs (AMD EPYC).", "PBEsol levels on a fine mesh in VASP, 2 runs (40 atoms): 633 to 776 s each on 32 vCPUs (AMD EPYC).", "LDA relaxation in VASP (40 atoms): 601 s on 32 vCPUs (AMD EPYC).", "LDA forces on displaced atoms in VASP, 5 runs (40 atoms): 187 to 1,021 s each on 32 vCPUs (AMD EPYC, Intel Xeon).", "LDA permittivity and Born charges by perturbation theory in VASP (40 atoms): 1,310 s on 32 vCPUs (AMD EPYC).", "LDA relaxation under constant forces in VASP (40 atoms): 284 s on 32 vCPUs (AMD EPYC).", "LDA levels on a fine mesh in VASP (40 atoms): 438 s on 32 vCPUs (Intel Xeon).", "HSE06 single point in VASP, 3 runs (20 to 40 atoms): 371 to 946 s each on 32 vCPUs (AMD EPYC, Intel Xeon).", "dielectric-dependent hybrid single point in VASP (40 atoms): 848 s on 32 vCPUs (AMD EPYC).", "PBEsol relaxation in VASP, 4 runs (20 atoms): 110 to 316 s each on 16 vCPUs (AMD EPYC).", "PBEsol forces on displaced atoms in VASP, 4 runs (20 atoms): 511 to 1,289 s each on 16 vCPUs (AMD EPYC, Intel Xeon).", "r²SCAN+rVV10 relaxation in VASP, 3 runs (20 atoms): 293 to 1,237 s each on 16 vCPUs (AMD EPYC).", "PBEsol permittivity and Born charges by perturbation theory in VASP, 2 runs (20 atoms): 721 to 1,308 s each on 16 vCPUs (AMD EPYC).", "r²SCAN+rVV10 forces on displaced atoms in VASP, 5 runs (20 atoms): 593 to 840 s each on 16 vCPUs (AMD EPYC, Intel Xeon).", "LDA relaxation in VASP, 2 runs (20 atoms): 265 to 856 s each on 16 vCPUs (AMD EPYC).", "LDA forces on displaced atoms in VASP, 4 runs (20 atoms): 135 to 689 s each on 16 vCPUs (AMD EPYC).", "PBEsol levels on a fine mesh in VASP, 2 runs (20 atoms): 176 to 223 s each on 16 vCPUs (AMD EPYC)."]}